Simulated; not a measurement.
{"formula": "Ni3Zn22", "space_group": "C2/m", "property": "orbital make-up of the electronic states", "method": {"name": "r²SCAN, with Löwdin's projections of the states", "program": "our DFT code", "known_error": "In our tests on 61 crystals, our DFT code and VASP agreed within 0.05 eV on a centre and 1 point on a share nine times in ten, but another choice of orbitals often changes a share by 10 to 60% of itself, and typically moves a centre by 0.1 eV, or by 0.3 for an early metal's d and 0.7 for a metal's p."}, "notes": ["Our DFT code projects the states on free atoms' orbitals, made orthogonal by Löwdin's method, and our own script averages over energy, so counts and shares are approximate.", "A shell's centre is the mean energy of the middle 80% of its filled states, over all its element's atoms, and its marks are the means around their 10% and 90% points. Its count includes its share of the bonds, so a formally empty shell has one too.", "In our tests against measurement (in arXiv:1505.05245 and arXiv:2007.11150), r²SCAN put the d states of Zn and Cd 1.6 to 3.2 eV too high.", "Energies are from the Fermi level, and states are counted down to −12 eV, or −17 for Zn 3d. A shell may have gaps between its marks, so its centre is a mean and needn't be a level. Weight in a distant band can pull a mark far out, and the centre too.", "Densities of states are of both spins, and are converged to about 5%, except beside narrow peaks and in dips. Those at the Fermi level are averaged over about 0.1 eV, so beside a steep edge they take in its tail."], "caution": "Some of these results are doubtful; see the notes after them.", "structure": {"cell": {"a": 13.15, "b": 7.368, "c": 7.507, "beta": 110.83}, "sites": [["Ni", "2a", 0, 0, 0], ["Ni", "4i", 0.3427, 0, 0.5543], ["Zn", "4h", 0, 0.3238, 0.5], ["Zn", "4i", 0.0218, 0, 0.6751], ["Zn", "4i", 0.17, 0, 0.2835], ["Zn", "4i", 0.3141, 0, 0.8767], ["Zn", "4i", 0.352, 0, 0.2268], ["Zn", "8j", 0.0433, 0.3012, 0.189], ["Zn", "8j", 0.1568, 0.1805, 0.9615], ["Zn", "8j", 0.1913, 0.19, 0.5978]], "relaxed_in": "r²SCAN", "starting_structure": "a calculated one from the Materials Project"}, "values": {"filled_shells": {"Ni 3d": {"electrons_per_atom": 9.1, "centre_eV": -2.2, "lower_mark_eV": -3.4, "upper_mark_eV": -1.2}, "Zn 3d": {"electrons_per_atom": 10.0, "centre_eV": -7.93, "lower_mark_eV": -8.6, "upper_mark_eV": -7.3}}, "states_at_the_fermi_level_per_eV_per_atom": 0.16, "mean_states_per_eV_per_atom_in_ranges_from_the_fermi_level": {"−1.5 to 0 eV": 0.32, "−0.3 to 0 eV": 0.19, "0 to 0.3 eV": 0.16, "0 to 1.5 eV": 0.24}, "shares_at_the_fermi_level_percent": {"Ni 3d": 15, "Zn 3d": 2, "the rest": 83}, "states_at_the_fermi_level_per_eV_per_atom_of_its_element": {"Ni 3d": 0.21, "Zn 3d": 0.004}}, "ground_state": {"method": "r²SCAN", "program": "our DFT code", "energy_above_hull_meV_per_atom": 0, "magnetic_order": "none"}, "notes_on_the_results": {"notes": ["Within 1.5 eV of the Fermi level the density of states, per eV and atom and averaged over about 0.1 eV, is highest (0.48) at the lower end of that range. Within 1.5 eV of the Fermi level it is lowest (0.16) at +0.15 eV.", "The rest of the states lies in shells that aren't named, such as most elements' outer s, or in no orbital, as between the atoms. At the Fermi level it is so large that the named shells are a poor description. Most metals' empty p shells aren't projected on, so their neighbours' counts and shares take in part of that weight."]}, "run_times": {"this_property": ["Our DFT code, r²SCAN single point with density of states (25 atoms, 180 k-points, 1,210-point k-mesh for the density of states): 5.8 min on 16 vCPUs (Intel Xeon)."]}}